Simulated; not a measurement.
{"material": "amorphous SiO₂/largely crystalline HfO₂ with an oxide layer of 50% Ca and 50% Ga", "family": "dipole layers between amorphous silica and largely crystalline hafnia", "design": {"dopant": "Ca", "codopant": "Ga", "share": 50}, "added_cations_1e14_per_cm2": {"Ca": 3.63, "Ga": 3.63}, "method": "Learned potentials made this structure. NEP89 quenched the two films, and PET-MAD relaxed them, and then, with every mass set to 25 u, melted the middle of the stack at 5000 K, held it at 3200 K for 4.5 ps, cooled it to 1400 K in 9 ps and then to 100 K, and relaxed it. r²SCAN at 500 eV (PAW, Γ point, dipole correction) then relaxed it for up to 12 steps, towards 0.12 eV/Å. Atoms tagged 0 stayed where the potentials put them, and those tagged 2 moved as one body. The undoped stacks' and crystalline oxides' values were calculated beforehand in the DFT code, with the same PAW files. A threshold shift is the vacuum step of a blank, which is the same stack with a layer of HfO₂, less this stack's.", "check_against_measurements": "This method missed its check: for six elements, differences between mean shifts were 0.32 V off, where 0.25 was allowed and predicting no change gives 0.44. That supports a large change's direction, and not its size. The other quantities are unchecked. No measured shift was compared for Ca. No measured shift was compared for Ga.", "limits": "There is no silicon channel, gate metal or fixed charge, and the layer was put at the interface by hand. The potentials have no explicit long-range electrostatics. PET-MAD's energies favour large dipoles more than r²SCAN's do, so it probably exaggerates differences between layers. The slab's free faces can set its gap. The melt's height is fixed by an assumed volume for each oxide, which the added thickness mostly repeats.", "note": "This is one small glass. Its step scatters from glass to glass by 0.6 to 1.2 V, depending on the layer, so only the mean of many is a prediction. A state's shares are as the DFT code divides it among the atoms, and another division would give other shares.", "zero_of_the_shifts": "The blank only adds HfO₂ to HfO₂, which should shift nothing, yet its vacuum step lies 0.26 ± 0.05 V from that of the stack with no layer, for an unknown cause. So the zero of these shifts is unsure by about that much, and those from the blank were mostly more negative than the measured ones.", "threshold_shift_of_all_cells_V": {"mean": -0.454, "standard_error": 0.081, "cells": 127, "mean_from_the_stack_with_no_layer": -0.193}, "r2SCAN": {"vacuum_step_hafnia_less_silica_eV": -1.861, "slab_gap_eV": 3.673, "highest_filled_state_shares": {"O": 0.94, "Si": 0.03, "Hf": 0.0, "Ga": 0.0, "Ca": 0.02}, "lowest_empty_state_shares": {"O": 0.39, "Si": 0.0, "Hf": 0.61, "Ga": 0.0, "Ca": 0.0}, "threshold_shift_V": 0.895, "largest_force_left_eV_per_angstrom": 0.115, "dopants": {"Ca": {"effective_coordination_number": 4.82, "oxygen_bond_angstrom": 2.363, "share_of_its_oxygens_on_Si": 0.53, "share_of_its_oxygens_on_Hf": 0.53}, "Ga": {"effective_coordination_number": 3.98, "oxygen_bond_angstrom": 1.845, "share_of_its_oxygens_on_Si": 0.71, "share_of_its_oxygens_on_Hf": 0.21}}, "Si_O_Si_bridges": 37, "oxygens_on_one_Si": 22, "O_O_bonds": 0}, "HSE06_on_that_structure": {"vacuum_step_hafnia_less_silica_eV": -1.977, "slab_gap_eV": 4.76}, "structure_from_the_learned_potentials": {"cell_angstrom": [10.5, 10.5, 29.0], "elements": "O Si Si Si O O O Si O O O O O O O Si O O Si Si O O Si O O Si O O Si O Si O Si O Si O O O Si O O O O O Si Si O O O Si O O O O Si O O Si O O O O O Si O Si O Si Si Si O O O O Hf O O O Hf Hf O Hf O Hf Hf O O Hf O O O O Hf O O O O Hf Hf O O O Hf O O Hf O O O O Hf O Hf Hf O O Hf Hf Hf O O O O O O O O O Hf O O Hf Hf Hf Hf O O O O Hf O O O O Ga O O O O O Ga Ga Ga O Ca Ca Ca O O Ca O O", "tags": "000101011001010100111011011100010111100000010000100101010111101011000101121212111112222212121112122222221121222112121211212212111121221211222111111111111111111111", "positions_angstrom": [[7.743, 0.365, 5.815], [9.655, 6.299, 8.434], [7.18, 1.645, 6.69], [9.446, 4.888, 13.181], [1.966, 5.513, 6.017], [2.721, 4.025, 9.935], [10.245, 7.582, 7.648], [1.968, 8.888, 10.463], [1.222, 10.166, 11.119], [6.762, 8.245, 5.62], [7.498, 1.3, 8.268], [1.029, 7.603, 10.692], [8.402, 5.485, 7.783], [5.305, 0.196, 11.795], [0.429, 5.288, 8.355], [6.512, 9.643, 11.599], [3.124, 0.401, 7.041], [3.268, 7.054, 7.779], [7.007, 7.481, 18.645], [2.91, 3.386, 11.425], [2.34, 4.18, 12.685], [9.973, 4.476, 6.063], [4.169, 5.717, 15.824], [2.037, 3.453, 15.865], [5.882, 6.712, 7.608], [10.02, 7.281, 11.259], [5.686, 1.914, 13.898], [7.399, 10.098, 10.33], [1.796, 0.036, 7.911], [5.55, 1.588, 6.49], [4.544, 6.226, 8.366], [2.851, 8.267, 16.268], [3.195, 3.532, 8.458], [9.238, 6.699, 9.943], [9.029, 2.137, 11.968], [2.805, 5.943, 14.923], [9.352, 8.617, 11.835], [1.057, 1.199, 8.806], [6.973, 10.341, 8.817], [4.412, 6.795, 5.481], [4.245, 4.676, 7.983], [9.366, 8.758, 5.629], [4.045, 2.17, 8.566], [4.54, 3.258, 11.656], [7.913, 9.271, 6.209], [8.308, 4.665, 6.386], [7.144, 5.593, 5.582], [2.264, 9.379, 8.957], [2.076, 1.991, 11.26], [2.872, 6.86, 6.201], [5.365, 10.351, 8.459], [4.624, 6.46, 9.946], [7.734, 9.245, 7.858], [3.343, 8.48, 11.25], [6.051, 6.814, 5.996], [9.907, 1.532, 10.731], [7.751, 3.126, 6.36], [10.253, 9.754, 16.114], [7.29, 9.768, 13.078], [4.423, 6.562, 12.623], [5.992, 8.169, 11.294], [1.903, 3.441, 7.446], [10.169, 6.16, 12.418], [0.908, 4.65, 6.923], [7.925, 5.102, 13.537], [4.58, 7.372, 11.274], [0.64, 10.018, 6.94], [0.274, 8.526, 6.449], [4.538, 0.976, 7.608], [0.942, 1.153, 10.465], [1.712, 7.989, 5.811], [7.468, 2.253, 11.6], [6.056, 2.369, 17.777], [2.091, 5.775, 21.698], [9.909, 2.406, 19.411], [10.064, 2.279, 21.491], [10.427, 4.494, 14.469], [2.092, 9.275, 21.701], [4.679, 2.27, 19.372], [4.657, 5.752, 19.359], [3.353, 2.265, 17.776], [9.911, 5.694, 19.235], [8.904, 0.133, 16.382], [3.558, 9.274, 23.098], [6.222, 0.531, 21.996], [7.337, 2.282, 21.699], [4.809, 5.78, 21.514], [6.222, 7.529, 21.997], [0.747, 2.411, 17.882], [4.852, 0.528, 23.471], [3.638, 5.532, 17.4], [7.668, 4.031, 23.515], [10.094, 9.19, 19.344], [5.943, 4.01, 19.835], [0.706, 4.029, 19.766], [7.334, 9.28, 21.701], [8.501, 10.309, 19.133], [3.557, 2.273, 23.098], [8.814, 2.279, 23.079], [10.107, 7.529, 23.446], [7.666, 0.532, 23.514], [10.063, 5.778, 21.491], [3.556, 5.774, 23.096], [4.809, 9.279, 21.515], [3.557, 7.49, 19.154], [2.017, 0.726, 18.076], [2.409, 7.523, 23.514], [0.996, 5.752, 17.832], [2.41, 4.024, 23.514], [4.853, 7.525, 23.471], [0.978, 0.524, 21.979], [3.215, 0.794, 19.881], [1.947, 7.56, 17.834], [0.978, 4.024, 21.976], [10.48, 8.623, 17.313], [2.409, 0.524, 23.519], [7.412, 4.008, 18.288], [8.814, 5.778, 23.079], [2.091, 4.016, 17.902], [8.906, 5.083, 17.61], [10.108, 4.026, 23.447], [6.413, 5.975, 18.176], [10.105, 0.529, 23.447], [4.853, 4.028, 23.472], [0.591, 7.398, 19.808], [4.81, 2.281, 21.515], [5.8, 0.471, 19.699], [1.899, 9.338, 18.838], [4.102, 9.541, 19.565], [0.487, 0.618, 19.726], [2.092, 2.273, 21.7], [4.846, 8.926, 16.268], [0.977, 7.525, 21.976], [8.813, 9.278, 23.079], [7.33, 0.514, 17.688], [7.336, 5.779, 21.699], [5.978, 7.597, 19.924], [4.985, 4.421, 15.364], [7.668, 7.529, 23.513], [6.222, 4.03, 21.997], [10.063, 9.279, 21.491], [6.571, 8.709, 17.664], [8.53, 2.264, 17.909], [8.633, 4.023, 19.872], [1.775, 4.509, 14.368], [1.015, 0.307, 16.313], [9.658, 3.595, 12.201], [10.218, 9.149, 14.618], [5.112, 7.017, 15.706], [3.444, 4.121, 19.487], [5.962, 0.132, 14.135], [9.253, 9.796, 13.198], [5.737, 1.965, 12.032], [4.529, 9.493, 14.385], [10.318, 2.387, 15.683], [4.635, 2.315, 15.858], [2.99, 7.907, 13.817], [6.158, 0.149, 16.006], [4.027, 10.191, 17.656], [5.808, 4.862, 13.27], [9.378, 1.153, 13.268], [8.565, 7.448, 19.128]]}, "structure_after_r2SCAN": {"cell_angstrom": [10.5, 10.5, 29.0], "elements": "O Si Si Si O O O Si O O O O O O O Si O O Si Si O O Si O O Si O O Si O Si O Si O Si O O O Si O O O O O Si Si O O O Si O O O O Si O O Si O O O O O Si O Si O Si Si Si O O O O Hf O O O Hf Hf O Hf O Hf Hf O O Hf O O O O Hf O O O O Hf Hf O O O Hf O O Hf O O O O Hf O Hf Hf O O Hf Hf Hf O O O O O O O O O Hf O O Hf Hf Hf Hf O O O O Hf O O O O Ga O O O O O Ga Ga Ga O Ca Ca Ca O O Ca O O", "tags": "000101011001010100111011011100010111100000010000100101010111101011000101121212111112222212121112122222221121222112121211212212111121221211222111111111111111111111", "positions_angstrom": [[7.743, 0.365, 5.815], [9.655, 6.299, 8.434], [7.18, 1.645, 6.69], [9.195, 4.916, 13.065], [1.966, 5.513, 6.017], [2.642, 4.037, 9.897], [10.245, 7.582, 7.648], [1.89, 8.91, 10.451], [1.135, 10.185, 11.095], [6.762, 8.245, 5.62], [7.498, 1.3, 8.268], [0.948, 7.636, 10.759], [8.402, 5.485, 7.783], [5.145, 0.234, 11.713], [0.429, 5.288, 8.355], [6.356, 9.676, 11.558], [3.124, 0.401, 7.041], [3.268, 7.054, 7.779], [6.543, 7.544, 18.526], [2.774, 3.426, 11.392], [2.146, 4.24, 12.609], [9.973, 4.476, 6.063], [3.784, 5.753, 15.723], [1.693, 3.445, 15.745], [5.882, 6.712, 7.608], [9.902, 7.335, 11.244], [5.476, 1.962, 13.812], [7.328, 10.099, 10.345], [1.796, 0.036, 7.911], [5.55, 1.588, 6.49], [4.544, 6.226, 8.366], [2.442, 8.312, 16.124], [3.195, 3.532, 8.458], [9.193, 6.717, 9.918], [8.884, 2.178, 11.85], [2.43, 5.975, 14.817], [9.218, 8.684, 11.757], [1.057, 1.199, 8.806], [6.973, 10.341, 8.817], [4.412, 6.795, 5.481], [4.245, 4.676, 7.983], [9.366, 8.758, 5.629], [4.045, 2.17, 8.566], [4.394, 3.314, 11.653], [7.913, 9.271, 6.209], [8.308, 4.665, 6.386], [7.144, 5.593, 5.582], [2.264, 9.379, 8.957], [1.97, 2.014, 11.263], [2.872, 6.86, 6.201], [5.365, 10.351, 8.459], [4.583, 6.452, 9.949], [7.734, 9.245, 7.858], [3.26, 8.496, 11.228], [6.051, 6.814, 5.996], [9.818, 1.545, 10.672], [7.751, 3.126, 6.36], [9.827, 9.764, 16.011], [7.08, 9.82, 13.057], [4.252, 6.573, 12.604], [5.878, 8.185, 11.301], [1.903, 3.441, 7.446], [9.971, 6.219, 12.417], [0.908, 4.65, 6.923], [7.675, 5.106, 13.406], [4.479, 7.377, 11.263], [0.64, 10.018, 6.94], [0.274, 8.526, 6.449], [4.538, 0.976, 7.608], [0.864, 1.168, 10.444], [1.712, 7.989, 5.811], [7.323, 2.233, 11.479], [5.608, 2.413, 17.648], [1.589, 5.822, 21.553], [9.429, 2.414, 19.239], [9.562, 2.326, 21.346], [10.122, 4.456, 14.358], [1.59, 9.322, 21.556], [4.231, 2.309, 19.235], [4.186, 5.791, 19.218], [2.922, 2.3, 17.655], [9.458, 5.741, 19.087], [8.467, 0.126, 16.246], [3.056, 9.321, 22.953], [5.72, 0.578, 21.851], [6.835, 2.329, 21.554], [4.307, 5.827, 21.369], [5.72, 7.576, 21.852], [0.297, 2.453, 17.738], [4.35, 0.575, 23.326], [3.217, 5.553, 17.278], [7.166, 4.078, 23.37], [9.658, 9.249, 19.217], [5.481, 4.06, 19.687], [0.222, 4.052, 19.622], [6.832, 9.327, 21.556], [8.138, 10.498, 19.006], [3.055, 2.32, 22.953], [8.312, 2.326, 22.934], [9.605, 7.576, 23.301], [7.164, 0.579, 23.369], [9.561, 5.825, 21.346], [3.054, 5.821, 22.951], [4.307, 9.326, 21.37], [3.081, 7.518, 19.01], [1.587, 0.769, 17.961], [1.907, 7.57, 23.37], [0.563, 5.784, 17.705], [1.908, 4.071, 23.369], [4.351, 7.572, 23.326], [0.476, 0.571, 21.834], [2.79, 0.815, 19.745], [1.494, 7.609, 17.664], [0.476, 4.071, 21.831], [10.031, 8.628, 17.2], [1.907, 0.57, 23.374], [6.957, 4.076, 18.127], [8.312, 5.825, 22.934], [1.651, 4.046, 17.772], [8.434, 5.202, 17.478], [9.606, 4.073, 23.302], [5.958, 6.045, 18.061], [9.603, 0.576, 23.302], [4.351, 4.074, 23.328], [0.123, 7.446, 19.677], [4.308, 2.328, 21.37], [5.374, 0.516, 19.569], [1.449, 9.371, 18.694], [3.663, 9.56, 19.406], [0.081, 0.673, 19.608], [1.59, 2.32, 21.556], [4.433, 8.977, 16.132], [0.475, 7.572, 21.832], [8.311, 9.325, 22.934], [6.895, 0.601, 17.562], [6.834, 5.826, 21.554], [5.486, 7.672, 19.784], [4.61, 4.454, 15.286], [7.166, 7.576, 23.368], [5.72, 4.077, 21.852], [9.561, 9.326, 21.346], [6.125, 8.782, 17.556], [8.097, 2.362, 17.671], [8.165, 4.054, 19.699], [1.462, 4.509, 14.256], [0.573, 0.324, 16.232], [9.448, 3.67, 12.034], [9.888, 9.149, 14.53], [4.717, 7.062, 15.628], [2.978, 4.158, 19.369], [5.645, 0.159, 14.022], [9.016, 9.861, 13.106], [5.6, 2.005, 11.948], [4.187, 9.53, 14.237], [9.926, 2.371, 15.523], [4.214, 2.337, 15.715], [2.675, 7.897, 13.658], [5.732, 0.214, 15.9], [3.586, 10.237, 17.513], [5.553, 4.849, 13.246], [9.2, 1.226, 13.188], [8.091, 7.534, 19.031]]}, "run_times": ["melt and quench of 2 cells with the learned potential PET-MAD, 64 runs (162 atoms): 1,924 to 5,153 s each on 4 vCPUs (AMD EPYC, Intel Xeon).", "r²SCAN relaxation, 127 runs (162 atoms): 104 to 951 s each on 16 vCPUs (AMD EPYC, Intel Xeon).", "HSE06 single point, 4 runs (162 atoms): 453 to 1,264 s each on 16 vCPUs (AMD EPYC, Intel Xeon)."]}